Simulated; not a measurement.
{"fragment": "Ni(Me-amd)", "formula": "NiC4H9N2", "covered_by": "CN*, 8 in the cell, or 4.9 a nm²", "abbreviations": {"Me-amd": "N,N'-dimethylacetamidinate, C4H9N2"}, "face": "NiAl(110)", "about": "Part of a network of reactions for the thermal atomic layer deposition of NiAl on itself. The slab was cut from the crystal at rev-vdW-DF2's lattice (a = 2.881 Å), and is 6.2 Å thick, with its lowest 50% of atoms held and Al and Ni outermost. In rev-vdW-DF2 it had the lowest surface energy of 8 endings of 5 low-index faces that aren't polar, each in its smallest cell, at chemical potentials midway between those of the film's equilibria with its two neighbouring solids. In rev-vdW-DF2's tests of this slab with Cl, CO and an adatom, a finer k-mesh than the energies' moved an energy of adsorption by up to 0.02 eV (1.2%), a wider cell (where the site was the same) by 0.01 eV (1.1%), and more held layers by 0.04 eV (2.9%), where the percentages are of those energies' mean size.", "method": "Plane-wave PAW DFT in our DFT code. rev-vdW-DF2 made the structures and vibrations, from starts that learned potentials proposed, and r²SCAN+rVV10, optB88-vdW and RPBE are single points on those structures. optB88-vdW is close kin to rev-vdW-DF2, so their agreement shows little. RPBE has no dispersion, so it binds large fragments too weakly, to the slab and to each other. A star marks what is adsorbed. Energies are electronic, with no zero-point energy unless they say so. PET-MAD ran with D3 dispersion. The slab is Al56Ni56, with its lowest 56 atoms held, in a cell of 1.64 nm² by 25 Å, with a dipole correction. Its k-mesh is 2×2 shifted for structures and 3×3 for energies, which are extrapolated from a Gaussian smearing of 0.2 eV. Each energy had a search for lower electronic states. rev-vdW-DF2's also tested for a magnet, and the other methods have spin only where it found one. In a bond or a structure the slab's atoms are marked (s) and the layer's (l), and z is from the slab's highest atom under the layer alone. Atoms count as bonded within 1.22 times the sum of their covalent radii plus 0.1 Å, and hollows of different stacking aren't told apart. Wavenumbers are with the slab held still, so by the reduced mass the stretch of a bond to one of its atoms is too low, by up to about half where that atom is much the lighter. The layer is held still too, so the stretch of a heavy atom's bond to one of its light atoms can be several times too low. The layer's copies are spectators, and whatever the equation names is added to them. Every structure has that same count, which stay whole on the slab but are arranged anew, and its energy is taken against the layer alone, as its own search arranged it, which needn't be the lowest way. What is added can squeeze the spectators into the rest of a small cell, which can cost more than on a wide face at this coverage. Only a metal atom that is added, bare or in a complex, may bond to spectators, and not if one of its ligands is their like. Any other bond to one counts as another species, and so as another step. Whether such a layer would form, or last at a process's temperature, isn't tested here.", "the_layer_alone_in_rev-vdW-DF2": {"copies_by_their_bonds": {"C to 1 Al and 1 Ni; N to 1 Al": 4, "C to 1 Al and 2 Ni; N to 1 Al and 2 Ni": 3, "C to 1 Al and 2 Ni; N to 1 Al and 1 Ni": 1}}, "known_errors": ["Against 9 binding energies of H, O and small molecules on Ru, Rh and Ir, derived from measurements, the mean absolute error was 0.33 eV (29% of the mean size) in rev-vdW-DF2, 0.49 (43%) in r²SCAN+rVV10, 0.33 (29%) in optB88-vdW and 0.29 (25%) in RPBE. In rev-vdW-DF2, all of them were too strong. RPBE's error is mostly that of NH₃ and two alkanes, which it binds too weakly or not at all. In rev-vdW-DF2, 7 differences between them of over 0.2 eV (0.61 on average) were 25% off, and 100% had the right sign. So rev-vdW-DF2 missed our pass mark (0.2 eV and 25%, with differences under 50% off and 85% right in sign). Trends between faces are barely tested. No measured case had a halogen, a precursor or a large ligand, or was on Mo or a compound.", "In all 26 whole reactions that were checked against tabulated enthalpies (of metal halides, carbonyls and RuO₄), all four methods put the way from the gaseous precursor to the film too far uphill, by a mean 1.6 to 1.9 eV a molecule (47% to 57% of the mean size). Their spread doesn't show this error, and how it's shared among the steps is unknown.", "That check is of clean faces. Among spectators only two values were checked, water's binding among O on Ru and CO's barrier to burning among O on Rh (with 0.44 of a layer, against the measured 0.5), and the mean absolute error was 0.18 eV (20% of the mean size) in rev-vdW-DF2, 0.33 (37%) in r²SCAN+rVV10, 0.18 (21%) in optB88-vdW and 0.27 (30%) in RPBE. These are too few for a pass.", "A lower arrangement may exist. A fragment that is no step's reactant has seldom had such a start.", "Of 161 random states and tops on covered faces, a search twice as long from another seed found one lower by over 0.1 eV for 29 (18%), by 1.12 eV at most, and only a higher one for 25. It found one for 1 of the 2 that had none.", "In 14 random cases with no spin in the narrower cells, VASP's r²SCAN+rVV10 gave the saddles' heights over their two ends within 0.008 eV of this program's on average (1.0% of their mean size), and 0.04 eV at worst."], "search": "The learned potential PET-MAD relaxed 70 starts, and then 48 changes to the lowest. Some were set aside, as it bonded to a spectator (1 start). Another learned potential relaxed the lowest again. DFT relaxed 4 of the proposed structures.", "reaction": "Ni(solid) + 4 CH4(g) + 2 NH3(g) → Ni(Me-amd)* + 6.5 H2(g)", "its_energy_eV": {"covered": {"rev-vdW-DF2": 3.19, "r²SCAN+rVV10": 3.75, "optB88-vdW": 2.99, "RPBE": 5.54, "range": "2.55 eV, 66% of their mean size (0.76 eV without RPBE)", "signs": "agree"}, "clean": {"rev-vdW-DF2": 3.91, "r²SCAN+rVV10": 4.58, "optB88-vdW": 3.68, "RPBE": 5.55}}, "rise_from_the_clean_face_eV": {"rev-vdW-DF2": -0.72, "r²SCAN+rVV10": -0.84, "optB88-vdW": -0.68, "RPBE": -0.01, "range": "0.83 eV, 148% of their mean size (0.16 eV without RPBE)", "signs": "too near zero to tell"}, "in_rev-vdW-DF2": {"bonded": "Ni to 2 Al and 2 Ni; N to 1 Ni; N to 1 Al; Ni to a spectator's C", "bonded_on_the_clean_face": "Ni to 2 Al and 2 Ni; N to 1 Al", "bonds_to_the_slab_Å": {"Ni1–Al(s)": [2.31, 2.44], "Ni1–Ni(s)": [2.68, 2.71], "N6–Ni(s)": [2.04], "N12–Al(s)": [2.07]}, "own_bonds_Å": {"Ni1–N6": 2.02, "C2–N6": 1.47, "Ni1–C7": 2.26, "N6–C7": 1.36, "C7–C8": 1.5, "Ni1–N12": 2.2, "C7–N12": 1.35, "N12–C13": 1.47}, "bader_charge_e": -0.6, "bader_charges_e": {"Ni1": -0.08, "C2": 0.3, "N6": -1.09, "C7": 0.9, "C8": 0.02, "N12": -1.27, "C13": 0.32}, "work_function_eV": {"the_layer_alone": 5.53, "with_it": 4.48}, "to_the_nearest_spectators_Å": ["Ni1–C(l) 1.77", "H15–C(l) 2.22", "H5–C(l) 2.77"], "structure_Å": "Ni1 0.00 0.00 1.71; C2 0.88 -2.75 2.76; H3 0.11 -3.26 2.17; H4 0.45 -2.52 3.74; H5 1.74 -3.43 2.88; N6 1.27 -1.53 2.04; C7 1.91 -0.58 2.77; C8 2.42 -0.85 4.15; H9 1.67 -0.59 4.92; H10 2.67 -1.92 4.26; H11 3.32 -0.27 4.35; N12 2.05 0.64 2.20; C13 2.45 1.73 3.10; H14 3.49 1.62 3.43; H15 2.38 2.68 2.55; H16 1.79 1.79 3.98; Al(s) 1.67 0.90 0.18; Al(s) -0.92 -0.88 -0.23; Ni(s) -0.69 1.66 -0.28; Ni(s) 1.40 -1.57 0.00; C(l) -1.37 1.12 1.79; C(l) 1.54 4.33 1.33; C(l) 2.39 -5.36 1.01"}, "notes": ["Some of the clean face's values are from a cell of another width.", "Ni(Me-amd)* is bound differently on the clean face (Ni to 2 Al and 2 Ni; N to 1 Al), so the two faces' values are of unlike states."], "run_times": ["a search for a fragment's layers with the learned potential PET-MAD (168 atoms): 9,302 s on 16 vCPUs (Intel Xeon).", "anneals by molecular dynamics, and relaxations with a learned potential, and not DFT (128 atoms): 136 s on one shared H100.", "relaxations with a learned potential, and not DFT, 2 runs (128 to 144 atoms): 1 to 3 s each on one shared H100.", "rev-vdW-DF2 relaxation of a slab in our DFT code, 8 runs (128 to 144 atoms): 76 to 928 s each on 16 vCPUs (AMD EPYC, Intel Xeon).", "rev-vdW-DF2 single point on a slab in our DFT code, with a search for lower electronic states, 4 runs (128 to 144 atoms): 91 to 1,254 s each on 16 vCPUs (AMD EPYC, Intel Xeon).", "a search for a fragment's poses with the learned potential PET-MAD (128 atoms): 2,097 s on 16 vCPUs (Intel Xeon).", "a search for a fragment's poses among spectators with the learned potential PET-MAD (144 atoms): 1,094 s on 16 vCPUs (Intel Xeon).", "r²SCAN+rVV10 single point on a slab in our DFT code, with a search for lower electronic states, 2 runs (128 to 144 atoms): 500 to 549 s each on 16 vCPUs (Intel Xeon).", "optB88-vdW single point on a slab in our DFT code, with a search for lower electronic states, 2 runs (128 to 144 atoms): 137 to 185 s each on 16 vCPUs (Intel Xeon).", "RPBE single point on a slab in our DFT code, with a search for lower electronic states, 2 runs (128 to 144 atoms): 109 to 402 s each on 16 vCPUs (Intel Xeon).", "rev-vdW-DF2 force constants of an adsorbate by finite differences in our DFT code, 3 runs (144 atoms): 1,041 to 1,117 s each on 16 vCPUs (AMD EPYC, Intel Xeon)."]}